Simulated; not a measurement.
{"reaction": "[Fe(H₂O)₆]³⁺ + CH₃S⁻ ⇌ [Fe(CH₃S)(H₂O)₅]²⁺ + H₂O", "what": "Binding of CH₃S⁻, to give Fe(III) with 1 × methanethiolate, at a net charge of +2", "ligand": {"name": "methanethiolate", "as_a_neutral_molecule": "CH₄S", "SMILES_without_its_movable_protons,_and_with_its_donors_numbered": "C[S-:1]"}, "about": "An equilibrium in water at 25 °C and infinite dilution, of the sort that decides what wet etches, cleans and polishes dissolve and keep in solution. A complex here has one central atom, and is given in its lowest form found, with whatever number of bound waters that has. Ions and ligands are crossed to fill series, so many of these species would really precipitate, polymerise or react further, or form too slowly to be seen, and none of that is considered.", "series": ["Binding of CH₃S⁻, to give M(III) with 1 × methanethiolate, at a net charge of +2", "Binding of L, with a charge of −1, to give Fe(III) with 1 × L, at a net charge of +2", "Binding of CH₃S⁻, to give Fe(III) with n × methanethiolate, at a net charge of +3 − n"], "method": {"solvent": "There are two models of the water, both inside a continuum. The fuller one gives each solute 12 explicit outer waters, beyond any that are bound to its centre. The other has no outer waters. The continuum has no hydrogen bonds, and hydrates small or highly charged ions too weakly, so without outer waters a reaction that neutralises charge is often too favourable by many powers of ten.", "structures": "The learned potential OrbMol-v2, with a cheap continuum and corrections from DFT, searched the number of bound waters, the donors, the protons' places, the shape and the conformation. The lowest forms were then relaxed in B3LYP-D4 by PySCF, in C-PCM water with SMD's radii, with def2-SVP on H to F, def2-TZVP on heavier atoms (less the main groups' f functions), and diffuse functions on N, chalcogens and halogens. They were ranked by their free energy in ωB97M-V, the main method, less 8 kJ/mol for each bound water, which is our estimate of its gain from outer waters. The lowest was given outer waters, as were any close second and any likely form with one or two more bound waters, which may last only among outer ones. The lowest of those was then taken, by that method and the potential's vibrations, or by DFT's own where those were in doubt. It's used in every method. The model with no outer waters uses the form from which that cluster was begun, which needn't be its own lowest. Except under its clusters, a species is described below as it is with no outer waters.", "outer_waters": "The learned potential searched about 250 arrangements of the outer waters on that form, and B3LYP-D4 relaxed the whole of the likeliest cluster in which the solute keeps its protons and ligands. Its vibrations are from one-sided differences of DFT's forces, less the potential's estimate of their anharmonic error. A solute X has the chemical potential of X(H₂O)₁₂, less that of (H₂O)₁₂ at a twelfth of the liquid's concentration. One minimum so stands for the liquid's many arrangements. Bound waters may come off as it relaxes, which leaves more than 12 outer ones, and those further ones are subtracted at water's own chemical potential. The solute's conformation isn't searched again among the waters, so it may keep an inner hydrogen bond that they would really open. A free ligand, or an ion with only water's ligands, usually has the mean of two or three independent searches. Any CCSD(T) value with outer waters is ωB97M-V's, plus what CCSD(T) changes in the reaction without them, in which each proton is for this counted as H₃O⁺ less H₂O. There is none if a species has another form among the waters.", "free_energies": "All methods share the terms for nuclear motion: a rigid rotor with B3LYP-D4's unscaled harmonic vibrations, from differences of its forces, with Grimme's free-rotor entropy for modes under about 100 cm⁻¹. Small imaginary wavenumbers, which waters' nearly free turns often give, count as real. The terms include the spin's multiplicity and the symmetry number, which for a complex and its clusters is that of its donors on the nearest ideal polyhedron, halved if it's chiral and its ligand isn't. A linear complex has the whole molecule's, if that is larger. Other forms, conformers and orbital degeneracy aren't counted. Solutes are at 1 mol/L, and water is the pure liquid.", "stand_ins": "So it searched again, with a closed-shell element standing in for the centre, for the forms of [Fe(CH₃S)(H₂O)₅]²⁺. DFT relaxed both results with the real element, and the second was taken if it was clearly lower or a new form.", "energies": "Final energies are single points by PySCF, in the def2-TZVPD basis with density fitting, in SMD's continuum of water at 25 °C, with SMD18's radii for Br and I and at least 2 Å for each metal. Elements past Kr have def2's scalar-relativistic core potentials, and there is no other relativity, no spin–orbit coupling and no counterpoise correction. The second continuum is C-PCM, with 1.2 times the van der Waals radii (1.32 Å for H, and at least 2.4 Å for metals) and no surface tensions. The values in a vacuum are on the same structures. There most ions with two or more negative charges don't bind their last electrons, which only the basis holds in. Open shells are unrestricted. Several fillings of the centre's open shell were tried where its levels lie close.", "water": "With outer waters, a water molecule's chemical potential is the step from (H₂O)₁₂ to (H₂O)₁₃, by the means of about 16 searches of each. Without them, it's that of one molecule in the continuum, at 55.34 mol/L.", "properties": "Charges, spins and Wiberg's bond orders are of ωB97M-V's orbitals in SMD, in intrinsic atomic orbitals that are built on the free atoms' Hartree–Fock orbitals. The frontier levels are that calculation's too, where the lowest empty one is often a diffuse state, and the dipole is about the centre of mass.", "tests": "Of 464 species that were searched again with twice the starts, 13 came out over 14 kJ/mol lower with outer waters, which is 2.5 powers of ten in a constant, and 13 as much higher. The largest fall was 25 kJ/mol. Of 925 searches of outer waters on ions that had several, 1 ended over 25 kJ/mol above their middle one, or the lower of two. Such a stray is left out, but wouldn't be noticed in a complex with a ligand, which nearly always has only one. In 189 reactions with no outer waters, ωB97M-V/def2-QZVPPD was 2.9 kJ/mol from the main method on average (4.2% of their free energies' mean size). In 189 reactions with no outer waters, ωB97M-V by Psi4 was 0.9 kJ/mol from the main method on average (1.3% of their free energies' mean size).", "runs": "The runs below include those on rival forms, whose warnings needn't apply to the forms that are used."}, "doubts": ["Some of these results are doubtful; see the notes after them."], "results": [{"model": "with 12 outer waters", "equation": "[Fe(H₂O)₆]³⁺ + CH₃S⁻ ⇌ [Fe(CH₃S)(H₂O)₅]²⁺ + H₂O", "known_error": "Against 553 binding constants that were measured, or follow from measured constants, ωB97M-V's values with 12 outer waters were 2.5 powers of ten off on average (50% of their mean size), with a mean error of +1.8. The other methods' average misses were: PBE0-D3(BJ) 3.3, r²SCAN-D4 2.9, CCSD(T) 2.5 (on 131). Between like-charged cases that differ only in the ion or the ligand, the 2741 changes were off by 67% of their measured mean size, and 92% of the 1754 of a power of ten or more had the right sign. Within one oxidation state, the 2708 changes were off by 67% of their measured mean size, and 92% of the 1736 of a power of ten or more had the right sign. The check of ωB97M-V, whose marks were 2 powers of ten, 50% and 85%, was missed. For the 270 with a ligand that we class, like this one, as binding by one donor, the mean error was +0.3, with a standard deviation of 1.9. For the 51 with this case's charges, the mean error was +0.3, with a standard deviation of 2.1. For the 19 with this ion, the mean error was +2.4, with a standard deviation of 4.2. Too few have this ligand to give an error for those.", "scatter": "Independent searches of one solute's outer waters scatter by about 6 kJ/mol, which here is a standard deviation of about 1.3 in the value.", "log₁₀ K of binding": {"ωB97M-V": 9.8, "PBE0-D3(BJ)": 11.0, "r²SCAN-D4": 11.8}, "agreement": "The 3 methods agree in sign, and span 2.0, or 20% of ωB97M-V's value. They share the structures and the model of the water, whose errors aren't in that spread."}, {"model": "with no outer waters", "equation": "[Fe(H₂O)₆]³⁺ + CH₃S⁻ ⇌ [Fe(CH₃S)(H₂O)₅]²⁺ + H₂O", "known_error": "Against 553 binding constants that were measured, or follow from measured constants, ωB97M-V's values with no outer waters were 9.3 powers of ten off on average (185% of their mean size), with a mean error of +9.3. The other methods' average misses were: PBE0-D3(BJ) 10.0, r²SCAN-D4 10.1, LC-ωPBE-D3(BJ) 10.4, CCSD(T) 9.1 (on 188). Between like-charged cases that differ only in the ion or the ligand, the 2741 changes were off by 121% of their measured mean size, and 93% of the 1754 of a power of ten or more had the right sign. Within one oxidation state, the 2708 changes were off by 120% of their measured mean size, and 93% of the 1736 of a power of ten or more had the right sign. The check of ωB97M-V, whose marks were 2 powers of ten, 50% and 85%, was missed. For the 270 with a ligand that we class, like this one, as binding by one donor, the mean error was +6.9, with a standard deviation of 5.1. For the 51 with this case's charges, the mean error was +10.5, with a standard deviation of 5.4. For the 19 with this ion, the mean error was +18.2, with a standard deviation of 9.7. Too few have this ligand to give an error for those.", "log₁₀ K of binding": {"ωB97M-V": 28.6, "PBE0-D3(BJ)": 31.3, "r²SCAN-D4": 32.1, "LC-ωPBE-D3(BJ)": 33.4}, "agreement": "The 4 methods agree in sign, and span 4.8, or 17% of ωB97M-V's value. They share the structures and the model of the water, whose errors aren't in that spread.", "in_another_continuum": {"ωB97M-V in C-PCM": 33.3}}], "free_energy's_parts_kJ_per_mol": {"ωB97M-V energy in a vacuum": -1458.1, "ωB97M-V SMD solvation": 1294.0, "B3LYP-D4 nuclear motion, with spin and symmetry": 0.8, "total with no outer waters": -163.3, "ωB97M-V change to the model with outer waters": 107.5, "total with 12 outer waters": -55.8}, "species": [{"species": "[Fe(H₂O)₆]³⁺", "spin": "sextet", "spins_tried": ["sextet"], "ωB97M-V_⟨S²⟩": 8.754, "coordination_number": 6, "shape": "octahedral", "bonds_to_the_centre": [{"donor": "H₂O", "B3LYP-D4_lengths_Å": [2.031, 2.032, 2.033, 2.034, 2.035, 2.036], "ωB97M-V_bond_orders": [0.27, 0.26, 0.27, 0.27, 0.27, 0.27]}], "ωB97M-V_charges_e": {"Fe": 2.03, "H₂O, on average": 0.16}, "ωB97M-V_spin_on_the_centre": 4.42, "most_positive_proton": {"on": "O", "ωB97M-V_charge_e": 0.46, "B3LYP-D4_bond_length_Å": 0.974}, "ωB97M-V_levels_eV": {"highest filled": -12.939, "lowest empty": -2.692}, "ωB97M-V_dipole_D": 3.85, "ωB97M-V_SMD_solvation_energy_kJ_per_mol": -1959.8, "B3LYP-D4_zero_point_energy_kJ_per_mol": 389.2, "symmetry_number": 24, "searched": {"relaxations by the learned potential": 264, "constitutions ranked by DFT": 7, "forms that DFT began to relax": 4}, "its_clusters_with_outer_waters": [{"hydrogen_bonds_given_to_the_outer_waters": 12, "hydrogen_bonds_taken_from_them": 2, "ωB97M-V_charge_on_them_e": 1.03, "B3LYP-D4_bonds_to_the_centre_Å": {"H₂O": [2.023, 2.024, 2.038, 2.044, 2.055, 2.057]}, "ωB97M-V_chemical_potential_less_that_with_no_outer_waters_kJ_per_mol": -102.1}, {"hydrogen_bonds_given_to_the_outer_waters": 12, "hydrogen_bonds_taken_from_them": 1, "ωB97M-V_charge_on_them_e": 1.04, "B3LYP-D4_bonds_to_the_centre_Å": {"H₂O": [2.01, 2.022, 2.025, 2.03, 2.066, 2.083]}, "ωB97M-V_chemical_potential_less_that_with_no_outer_waters_kJ_per_mol": -101.3}, {"hydrogen_bonds_given_to_the_outer_waters": 12, "hydrogen_bonds_taken_from_them": 1, "ωB97M-V_charge_on_them_e": 1.06, "B3LYP-D4_bonds_to_the_centre_Å": {"H₂O": [2.021, 2.022, 2.025, 2.046, 2.066, 2.074]}, "ωB97M-V_chemical_potential_less_that_with_no_outer_waters_kJ_per_mol": -102.6}]}, {"species": "CH₃S⁻", "spin": "singlet", "ωB97M-V_most_negative_donor's_charge_e": -0.85, "ωB97M-V_levels_eV": {"highest filled": -6.916, "lowest empty": 1.245}, "ωB97M-V_dipole_D": 3.99, "ωB97M-V_SMD_solvation_energy_kJ_per_mol": -248.8, "B3LYP-D4_zero_point_energy_kJ_per_mol": 94.8, "symmetry_number": 3, "searched": {"relaxations by the learned potential": 88, "constitutions ranked by DFT": 1, "forms that DFT began to relax": 1}, "its_clusters_with_outer_waters": [{"hydrogen_bonds_given_to_the_outer_waters": 0, "hydrogen_bonds_taken_from_them": 5, "ωB97M-V_charge_on_them_e": -0.41, "ωB97M-V_chemical_potential_less_that_with_no_outer_waters_kJ_per_mol": -42.9}, {"hydrogen_bonds_given_to_the_outer_waters": 0, "hydrogen_bonds_taken_from_them": 4, "ωB97M-V_charge_on_them_e": -0.39, "ωB97M-V_chemical_potential_less_that_with_no_outer_waters_kJ_per_mol": -34.1}, {"hydrogen_bonds_given_to_the_outer_waters": 0, "hydrogen_bonds_taken_from_them": 5, "ωB97M-V_charge_on_them_e": -0.42, "ωB97M-V_chemical_potential_less_that_with_no_outer_waters_kJ_per_mol": -40.4}]}, {"species": "[Fe(CH₃S)(H₂O)₅]²⁺", "spin": "sextet", "spins_tried": ["sextet"], "ωB97M-V_⟨S²⟩": 8.767, "coordination_number": 6, "shape": "octahedral", "opposite_each_other": ["H₂O and H₂O", "H₂O and H₂O", "H₂O and thiol S of CH₃S"], "bonds_to_the_centre": [{"donor": "thiol S of CH₃S", "B3LYP-D4_lengths_Å": [2.299], "ωB97M-V_bond_orders": [0.83]}, {"donor": "H₂O", "B3LYP-D4_lengths_Å": [2.101, 2.109, 2.116, 2.117, 2.203], "ωB97M-V_bond_orders": [0.2, 0.19, 0.18, 0.19, 0.14]}], "ωB97M-V_charges_e": {"Fe": 1.61, "CH₃S": -0.14, "H₂O, on average": 0.11}, "ωB97M-V_spin_on_the_centre": 4.03, "most_positive_proton": {"on": "O", "ωB97M-V_charge_e": 0.445, "B3LYP-D4_bond_length_Å": 0.972}, "ωB97M-V_levels_eV": {"highest filled": -9.445, "lowest empty": -2.292}, "ωB97M-V_dipole_D": 12.3, "ωB97M-V_SMD_solvation_energy_kJ_per_mol": -883.8, "B3LYP-D4_zero_point_energy_kJ_per_mol": 421.9, "symmetry_number": 4, "searched": {"relaxations by the learned potential": 396, "constitutions ranked by DFT": 23, "forms that DFT began to relax": 13}, "other_forms": [{"form": "[Fe(CH₃S)(H₂O)₄]²⁺", "spin": "sextet", "shape": "square pyramidal", "donors": {"thiol S of CH₃S": 1, "H₂O": 4}, "free_energy_above_it_with_no_outer_waters_kJ_per_mol": {"ωB97M-V": 21.8, "PBE0-D3(BJ)": 18.0, "r²SCAN-D4": 21.1, "LC-ωPBE-D3(BJ)": 14.9}}, {"form": "[Fe(CH₃S)(H₂O)₆]²⁺", "spin": "sextet", "shape": "pentagonal bipyramidal", "donors": {"thiol S of CH₃S": 1, "H₂O": 6}, "free_energy_above_it_with_no_outer_waters_kJ_per_mol": {"ωB97M-V": 38.7, "PBE0-D3(BJ)": 44.3, "r²SCAN-D4": 37.6, "LC-ωPBE-D3(BJ)": 45.5}}], "B3LYP-D4_harmonic_wavenumbers_cm⁻¹": "54i 14 62 84 89 100 111 131 134 145 147 153 159 173 184 193 206 247 274 317 318 335 342 370 379 388 394 403 547 582 594 601 628 697 905 961 1314 1403 1408 1567 1568 1572 1580 1590 3042 3147 3159 3729 3735 3739 3741 3745 3806 3813 3819 3820 3822", "B3LYP-D4_atoms_Å": "Fe 0.000 0.000 0.000; C 2.773 1.707 0.580; S 2.005 0.152 1.115; H 2.994 1.657 -0.495; H 3.700 1.857 1.149; H 2.081 2.542 0.762; O 0.353 1.457 -1.472; O -1.958 -0.240 -0.981; O 0.570 -1.444 -1.438; O -0.983 1.485 1.144; O -0.639 -1.571 1.254; H -0.093 2.314 -1.365; H 0.213 1.187 -2.396; H -2.697 -0.461 -0.391; H -2.258 0.524 -1.500; H -0.160 -1.917 -1.872; H 1.250 -2.109 -1.242; H -0.781 1.606 2.086; H -1.951 1.528 1.063; H -1.034 -2.345 0.818; H -1.235 -1.337 1.986", "its_clusters_with_outer_waters": [{"hydrogen_bonds_given_to_the_outer_waters": 10, "hydrogen_bonds_taken_from_them": 3, "ωB97M-V_charge_on_them_e": 0.67, "B3LYP-D4_bonds_to_the_centre_Å": {"thiol S of CH₃S": [2.327], "H₂O": [2.054, 2.076, 2.077, 2.086, 2.247]}, "ωB97M-V_chemical_potential_less_that_with_no_outer_waters_kJ_per_mol": -42.7}], "the_first_cluster's_B3LYP-D4_atoms_Å": "Fe 0.000 0.000 0.000; C 3.171 0.545 0.905; S 1.709 -0.335 1.543; H 3.437 0.161 -0.090; H 4.006 0.379 1.599; H 2.961 1.620 0.830; O 0.970 1.372 -1.181; O -1.694 0.221 -1.459; O 0.646 -1.475 -1.311; O -0.888 1.580 1.011; O -1.232 -1.318 1.048; H 0.611 2.297 -1.236; H 1.189 1.112 -2.116; H -2.516 -0.175 -1.084; H -1.941 1.163 -1.653; H 0.220 -1.545 -2.195; H 0.978 -2.372 -1.040; H -0.680 1.683 1.971; H -1.871 1.736 0.905; H -1.085 -2.306 0.940; H -1.323 -1.134 2.032; O -0.339 1.755 3.678; H -0.760 2.471 4.180; H 0.604 1.802 3.901; O -3.497 2.021 0.625; H -3.336 2.391 -0.270; H -3.792 1.101 0.460; O 1.374 0.827 -3.787; H 2.208 0.420 -4.067; H 0.673 0.146 -3.932; O 1.497 -3.882 -0.506; H 2.186 -3.779 0.201; H 1.844 -4.520 -1.148; O 0.839 3.511 -4.250; H 1.077 2.557 -4.187; H 1.649 3.958 -4.539; O -2.483 2.786 -1.849; H -2.908 3.030 -2.685; H -1.639 3.300 -1.805; O -0.901 -3.924 0.798; H -0.067 -4.046 0.283; H -1.600 -4.312 0.250; O 0.005 3.831 -1.706; H 0.290 4.645 -1.265; H 0.358 3.867 -2.636; O -0.659 -0.980 -3.657; H -1.260 -0.535 -3.013; H -1.215 -1.482 -4.271; O -3.758 -0.724 0.072; H -4.403 -1.432 -0.075; H -3.006 -1.123 0.564; O 3.113 -3.337 1.595; H 4.055 -3.202 1.405; H 2.750 -2.435 1.715; O -1.519 -0.755 3.613; H -1.057 -1.372 4.202; H -1.081 0.116 3.753"}], "notes_on_the_results": {"doubts": ["CH₃S⁻: In a cluster with outer waters: It has an imaginary wavenumber of 119i cm⁻¹, which was counted as real, so it may not be a minimum.", "[Fe(CH₃S)(H₂O)₅]²⁺: Its CH₃S has a spin population of 0.7 in ωB97M-V, and so is largely a radical. The centre's oxidation state is only formal."]}, "run_times": ["a search by a learned potential (OrbMol-v2, with a cheap continuum), with single points by B3LYP-D4 in C-PCM water in PySCF, 3 runs (3 to 22 atoms): 18 to 140 s each on 8 vCPUs (AMD EPYC, Intel Xeon).", "relaxation of the likeliest forms by B3LYP-D4 in C-PCM water, in PySCF, 4 runs (18 to 24 atoms): 173 to 1,146 s each on 8 vCPUs (AMD EPYC, Intel Xeon).", "a search by a learned potential (OrbMol-v2, with a cheap continuum), with single points and forces by B3LYP-D4 in C-PCM water in PySCF, 3 runs (22 to 24 atoms): 166 to 354 s each on 8 vCPUs (AMD EPYC).", "relaxation of the likeliest forms by B3LYP-D4 in C-PCM water, in PySCF, 2 runs (3 to 5 atoms): 17 to 29 s each on 4 vCPUs (AMD EPYC).", "vibrations by B3LYP-D4 in C-PCM water, in PySCF, 2 runs (3 to 5 atoms): 5 to 18 s each on 4 vCPUs (AMD EPYC).", "def2-TZVPD single points in PySCF, in four functionals in SMD water, and in ωB97M-V also in C-PCM and a vacuum, 9 runs (3 to 24 atoms): 11 to 1,127 s each on 4 vCPUs (AMD EPYC, Intel Xeon).", "vibrations by B3LYP-D4 in C-PCM water, in PySCF, 4 runs (18 to 24 atoms): 302 to 870 s each on 16 vCPUs (AMD EPYC, Intel Xeon).", "a search of outer waters by a learned potential (OrbMol-v2, with a cheap continuum), 7 runs (41 to 57 atoms): 345 to 1,110 s each on 32 vCPUs (AMD EPYC, Intel Xeon).", "relaxation with outer waters by B3LYP-D4 in C-PCM water, in PySCF, 7 runs (41 to 57 atoms): 333 to 1,444 s each on 16 vCPUs (AMD EPYC, Intel Xeon).", "vibrations with outer waters by B3LYP-D4 in C-PCM water, in PySCF, 16 runs (41 to 57 atoms): 874 to 2,462 s each on 32 vCPUs (AMD EPYC, Intel Xeon).", "def2-TZVPD single points in PySCF, in three functionals in SMD water, 3 runs (55 atoms): 1,292 to 1,897 s each on 16 vCPUs (AMD EPYC).", "def2-TZVPD single points in PySCF, in three functionals in SMD water, 3 runs (41 atoms): 575 to 874 s each on 8 vCPUs (AMD EPYC, Intel Xeon).", "a search by a learned potential (OrbMol-v2, with a cheap continuum and a closed-shell stand-in for the centre), with single points and forces by B3LYP-D4 in C-PCM water in PySCF (21 atoms): 254 s on 8 vCPUs (AMD EPYC).", "def2-TZVPD single points in PySCF, in three functionals in SMD water (57 atoms): 1,509 s on 32 vCPUs (Intel Xeon)."]}